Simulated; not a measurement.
{"material": "amorphous Al₅₃Hf₄₇ oxide", "family": "amorphous high-κ oxides", "design": {"base": "Al", "second": "Hf", "second_percent": 47, "third": null, "third_percent": 0, "fourth": null, "fourth_percent": 0, "nitrogen": 0}, "nominal_atomic_percent": {"Al": 19.38, "Hf": 17.18, "O": 63.44}, "method": "One cell of this glass, which learned potentials quenched from the melt and DFT then relaxed. One cell's values scatter about the glass's. Springs kept the hot anions from pairing. So fast a quench leaves more disorder than a real glass has, and the composition may really crystallise or unmix. VASP then calculated the cells in r²SCAN+rVV10 at one k-point, without spin. A cell counts as relaxed if no force is over 0.15 eV/Å. A learned potential proposes how the ions follow a strain or a field, and directions in which it slides are pinned. That can leave one cell's modulus a fifth too high. The moduli are Voigt's averages, an upper bound. Neighbours are counted within 1.32 times the cation's usual distance to its three nearest anions, and their means are over the cations. The mean bond length averages each kind of bond's median. The formation energy is from the elements' crystals and molecules, whose runs had their own cutoff and k-meshes, with no correction. The electrons' responses are plain r²SCAN's. The spectrum is of independent electrons on a finer mesh, with the empty bands raised by HSE06's shift. Tauc's line is fitted where α is 30,000 to 200,000 per cm, and no gap is given where it ends well below the cells' lowest transitions. The index is at 633 nm, from ε∞ in a finite field, with that spectrum's dispersion.", "check_against_measurements": {"summary": "Against measurements on dense films and bulk glasses of oxides and oxynitrides, this method's mean error, and its root-mean-square error in a change, were: density 1% low and 5% (45 cases); Young's modulus 18% low and 21% (29 cases); index 1% high and 3% (34 cases); dielectric constant κ 3% low and 37% (76 cases); Tauc gap 13% low and 23% (31 cases, and 1 with no value). Over amorphous materials of all sorts, they were 1% high and 2% for 50 bond lengths, and 1% high and 13% for 53 coordination numbers. No formation energy or thermal conductivity was compared.", "properties": {"density": {"bar": "met", "least_change_taken_as_resolved": "12%"}, "Young's modulus": {"bar": "missed, with an error in a change of 21% (23% among films), against a bar of 11% and 64% for predicting no change", "least_change_taken_as_resolved": "26%"}, "refractive index": {"bar": "missed, with an error in a change of 4.1% among films, against a bar of 3.5% and 19% for predicting no change", "least_change_taken_as_resolved": "7%"}, "dielectric constant κ": {"bar": "missed, with an error in a change of 37% (45% among films), against a bar of 15% and 90% for predicting no change", "least_change_taken_as_resolved": "57%"}, "Tauc gap": {"bar": "missed, with an error in a change of 23%, against a bar of 9% and 39% for predicting no change", "least_change_taken_as_resolved": "26%"}, "mean bond length": {"bar": "missed, with an error in a change of 2.7% among films, against a bar of 2% and 22% for predicting no change", "least_change_taken_as_resolved": "4%"}, "mean coordination number": {"bar": "missed, with an error in a change of 13% (15% among films), against a bar of 10% and 69% for predicting no change", "least_change_taken_as_resolved": "17%"}}}, "atoms_in_the_cell": {"Al": 20, "Hf": 17, "O": 64}, "density_g_per_cm3": 6.558, "youngs_modulus_gpa": 155.079, "mean_coordination": 5.568, "mean_bond_length_angstrom": 1.975, "formation_energy_ev_per_atom": -3.47, "bulk_modulus_gpa": 137.438, "shear_modulus_gpa": 59.103, "failures": [], "structure_from_the_learned_potential": {"cubic_cell_side_angstrom": 10.545, "positions_angstrom": {"Al": [[3.353, 9.375, 4.08], [8.992, 3.072, 5.995], [6.324, 9.882, 3.581], [5.188, 6.916, 4.959], [8.595, 9.841, 1.084], [10.053, 0.361, 6.231], [6.447, 1.651, 5.553], [9.418, 5.748, 7.52], [6.827, 2.392, 0.682], [4.337, 0.537, 1.587], [3.832, 3.663, 5.127], [8.025, 8.376, 5.659], [3.68, 3.055, 1.884], [4.708, 5.842, 1.203], [10.187, 5.76, 2.229], [3.462, 9.455, 9.475], [5.332, 9.179, 6.697], [2.767, 4.812, 9.812], [8.192, 3.182, 8.966], [7.508, 7.292, 2.83]], "Hf": [[6.428, 4.341, 3.631], [2.524, 0.761, 6.501], [6.055, 8.545, 0.109], [8.63, 8.319, 8.738], [8.633, 1.788, 3.096], [1.226, 7.855, 7.124], [0.5, 3.244, 0.278], [7.154, 0.422, 8.115], [1.078, 0.238, 1.614], [0.433, 0.36, 9.057], [1.662, 4.107, 7.198], [4.489, 6.774, 8.545], [1.024, 2.982, 4.149], [2.423, 6.056, 3.954], [10.539, 8.791, 4.069], [8.026, 5.91, 0.219], [2.029, 7.537, 0.912]], "O": [[9.167, 0.061, 7.902], [3.22, 6.378, 2.048], [8.639, 4.165, 7.495], [9.667, 2.435, 9.562], [1.844, 9.452, 3.127], [7.455, 9.809, 9.81], [0.101, 8.691, 8.551], [6.931, 1.933, 9.401], [1.435, 3.768, 9.118], [7.077, 9.049, 2.206], [4.658, 10.16, 3.094], [1.75, 6.244, 10.146], [4.516, 5.273, 4.723], [2.831, 1.293, 1.953], [7.399, 4.089, 10.292], [3.244, 5.228, 7.988], [9.115, 9.717, 5.33], [3.795, 7.673, 4.181], [6.237, 6.779, 1.37], [5.143, 7.297, 6.668], [8.429, 5.893, 2.27], [5.699, 0.493, 6.644], [0.753, 4.908, 3.25], [7.43, 3.192, 2.222], [4.483, 5.269, 10.107], [0.1, 3.709, 5.882], [9.967, 4.913, 0.689], [2.087, 9.452, 0.283], [1.865, 1.276, 4.693], [0.907, 9.663, 6.016], [2.272, 4.651, 5.353], [10.076, 10.213, 0.197], [2.452, 0.038, 8.457], [5.149, 2.057, 1.269], [5.019, 9.208, 8.508], [5.481, 2.953, 4.901], [6.563, 7.081, 9.312], [8.103, 3.519, 4.534], [3.711, 9.763, 5.782], [1.211, 7.321, 5.001], [8.462, 8.025, 0.417], [9.786, 10.187, 2.66], [4.703, 10.12, 0.228], [7.24, 9.017, 7.237], [7.755, 1.95, 6.733], [3.213, 2.689, 6.577], [3.027, 3.358, 3.524], [0.471, 7.343, 2.249], [9.085, 6.336, 9.126], [7.863, 0.958, 1.359], [6.297, 8.737, 4.934], [8.765, 7.762, 4.024], [1.304, 1.417, 10.514], [6.599, 6.336, 4.043], [0.658, 1.417, 7.238], [0.612, 5.909, 7.35], [5.024, 4.397, 2.156], [0.069, 2.279, 2.335], [8.872, 7.231, 6.762], [2.843, 7.974, 8.19], [7.063, 0.828, 4.102], [4.099, 7.75, 10.444], [2.524, 3.818, 0.782], [9.743, 1.649, 4.924]]}}, "structure_relaxed_by_dft": {"cubic_cell_side_angstrom": 10.52, "positions_angstrom": {"Al": [[3.336, 9.346, 4.069], [8.963, 3.062, 5.983], [6.302, 9.856, 3.57], [5.178, 6.906, 4.945], [8.566, 9.817, 1.066], [10.042, 0.365, 6.223], [6.419, 1.649, 5.535], [9.407, 5.723, 7.488], [6.809, 2.386, 0.679], [4.317, 0.543, 1.587], [3.824, 3.649, 5.119], [8.009, 8.354, 5.638], [3.673, 3.057, 1.879], [4.693, 5.833, 1.2], [10.151, 5.757, 2.233], [3.455, 9.43, 9.45], [5.317, 9.15, 6.681], [2.752, 4.794, 9.775], [8.16, 3.165, 8.942], [7.483, 7.274, 2.811]], "Hf": [[6.43, 4.332, 3.611], [2.541, 0.758, 6.49], [6.035, 8.532, 0.109], [8.614, 8.287, 8.717], [8.615, 1.768, 3.088], [1.231, 7.826, 7.101], [0.491, 3.246, 0.296], [7.135, 0.411, 8.091], [1.063, 0.256, 1.62], [0.444, 0.363, 9.042], [1.652, 4.053, 7.183], [4.481, 6.751, 8.532], [1.014, 2.984, 4.142], [2.444, 6.015, 3.939], [0.001, 8.763, 4.059], [8.008, 5.889, 0.216], [2.014, 7.523, 0.896]], "O": [[9.156, 0.077, 7.883], [3.205, 6.359, 2.033], [8.606, 4.149, 7.478], [9.635, 2.433, 9.554], [1.835, 9.436, 3.116], [7.456, 9.774, 9.791], [0.107, 8.669, 8.52], [6.906, 1.912, 9.384], [1.417, 3.754, 9.104], [7.052, 9.028, 2.195], [4.638, 10.137, 3.091], [1.733, 6.223, 10.114], [4.492, 5.268, 4.723], [2.818, 1.309, 1.962], [7.371, 4.068, 10.27], [3.227, 5.211, 7.963], [9.109, 9.686, 5.33], [3.789, 7.651, 4.15], [6.215, 6.772, 1.372], [5.132, 7.271, 6.656], [8.388, 5.855, 2.279], [5.666, 0.491, 6.626], [0.75, 4.897, 3.236], [7.415, 3.176, 2.211], [4.467, 5.259, 10.081], [0.079, 3.717, 5.867], [9.936, 4.927, 0.685], [2.077, 9.441, 0.27], [1.895, 1.29, 4.68], [0.927, 9.657, 6.002], [2.254, 4.62, 5.347], [10.055, 10.191, 0.201], [2.462, 0.046, 8.438], [5.132, 2.058, 1.267], [5.02, 9.183, 8.496], [5.461, 2.941, 4.86], [6.549, 7.061, 9.297], [8.082, 3.495, 4.517], [3.7, 9.713, 5.771], [1.224, 7.297, 4.988], [8.458, 7.99, 0.427], [9.747, 10.179, 2.661], [4.689, 10.099, 0.233], [7.226, 8.992, 7.218], [7.729, 1.938, 6.712], [3.24, 2.682, 6.577], [3.014, 3.389, 3.507], [0.456, 7.34, 2.245], [9.061, 6.31, 9.089], [7.836, 0.951, 1.352], [6.275, 8.716, 4.929], [8.74, 7.749, 4.0], [1.306, 1.426, 10.494], [6.581, 6.329, 4.034], [0.679, 1.442, 7.22], [0.624, 5.89, 7.335], [5.016, 4.391, 2.149], [0.073, 2.273, 2.323], [8.862, 7.211, 6.735], [2.842, 7.968, 8.174], [7.047, 0.814, 4.099], [4.077, 7.734, 10.424], [2.513, 3.817, 0.781], [9.735, 1.646, 4.915]]}}, "run_times": ["melt and quench on the learned potential PET-MAD-S 1.6 (with VASP's single points, to correct its pressure), 4 runs (101 to 104 atoms): 5,736 to 6,115 s each on 4 vCPUs (AMD EPYC, Intel Xeon).", "r²SCAN+rVV10 relaxation in VASP, 6 runs (96 to 104 atoms): 186 to 464 s each on 16 vCPUs (AMD EPYC, Intel Xeon).", "r²SCAN response to a field in VASP, 4 runs (101 to 104 atoms): 757 to 1,587 s each on 16 vCPUs (AMD EPYC, Intel Xeon).", "r²SCAN+rVV10 force constants in VASP, 4 runs (101 to 104 atoms): 486 to 679 s each on 16 vCPUs (AMD EPYC, Intel Xeon).", "r²SCAN+rVV10 elastic constants in VASP, 6 runs (96 to 104 atoms): 682 to 1,216 s each on 16 vCPUs (AMD EPYC, Intel Xeon).", "HSE06 levels in VASP, 4 runs (101 to 104 atoms): 131 to 141 s each on 16 vCPUs (AMD EPYC).", "r²SCAN optical spectrum in VASP, 4 runs (101 to 104 atoms): 570 to 991 s each on 16 vCPUs (AMD EPYC).", "melt and quench on the learned potential PET-MAD-S 1.6, 2 runs (96 to 104 atoms): 3,591 to 3,910 s each on 4 vCPUs (Intel Xeon)."]}